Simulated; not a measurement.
{"what": "The passage of one Ga atom through monolayer 1H-WS₂ with a vacancy of one W and all its six S neighbours.", "series": ["Metals through monolayer 1H-WS₂ with a vacancy of one W and all its six S neighbours (the metal changes)", "Ga through openings in monolayer 1H-WS₂ (the opening changes)"], "method": "Plane-wave PAW DFT in our DFT code, with a smooth cutoff about 360 eV, Gaussian smearing of 0.01 eV, a dipole correction and a search for lower electronic states at each minimum and top. Structures, and every value that names no other method, are from r²SCAN+rVV10 on Γ alone, at its own lattice constant. The values of HSE06+rVV10, rev-vdW-DF2, RPBE are single points at those structures, and not their own minima or saddles. HSE06's rVV10 has our DFT code's own fitted damping. RPBE has no dispersion. Each value under energies includes the change that r²SCAN+rVV10 gave on a Γ-centred 3×3 k-mesh. The periodic cell is neutral, with one guest, and the sheet free-standing, with no substrate, metal film or field. Energies are static, with no zero-point or thermal terms, and with collinear spin and no spin–orbit coupling.", "search": "The learned potential PET-MAD-S 1.6 proposed the structures: it dropped the atom on up to ten spots of each face (or of one, where they're alike) and put it at 16 random places in the sheet, all within 3.8 Å of the defect's middle. The minima and tops given here were then relaxed in r²SCAN+rVV10, with every atom free and the cell fixed, the tops by a climbing elastic band. The atom was also dropped into the widest channel in r²SCAN+rVV10 itself. The path is the lowest over all those hops, which may be joined through copies by symmetry. Hops that looked far lower than the highest weren't climbed. No path was tried on which the atom stays behind in place of one of the sheet's, so a lower route may exist.", "lab_check": "The barriers are unchecked, as we found no measured one for a metal's passage through a known opening. Against related measurements, mostly on supported sheets or bulk crystals, r²SCAN+rVV10 missed two of our marks. Taking a top under the free atom's energy plus 0.3 eV as passable, it gave 4 of 5 reported outcomes (3 of them inferred with DFT's help), but not the only one that was blocked, Au at bilayer silica. For K on graphene it gave a binding 46% (0.46 eV) stronger, and a height just over 7% lower, than those on graphite, against marks of 25% and 7%. It met our marks on 6 bond lengths in graphene's holes (1.2% off on average; 4 are EXAFS fits of N-doped carbon powders) and on adatoms' sites and magnetism (5 of 6 right, but not Co's site).", "known_errors": "The search can miss a lower path or minimum. A second one, with other random starts and twice the effort, moved 5 of 58 random cases' barriers by over 0.1 eV: one down by 0.4 eV (53%), and four up by 8 to 14%. Another learned potential led DFT to a barrier over 0.1 eV lower in 2 of 27 (by 4 to 5%), and to such a deeper minimum in 1 of 28 (by 7% of its binding). Cells about twice as large moved 10 barriers by 0.05 eV on average (1.5% of their mean, but 45% of the smallest), and their binding energies by up to 7%, though the cases that depend most on the k-mesh weren't among them. In 4 cases VASP, on the same structures, differed by up to 0.02 eV in the barrier (at most 8%) and up to 0.13 eV in the binding energy (29% of that one).", "definitions": "A minimum counts if the guest has pulled none of the sheet's atoms from its place and lies within 4.6 Å of the defect's axis, or else only where no other was found. A landing is the lowest such one that an atom dropped from that side relaxed into, which can lie within the sheet, or at which the proposed paths stopped at over 2.1 Å from the middle on that side, if the way from there has the same top. A barrier is the path's top over that landing, so it leaves out the energy to get away again afterwards. The binding energy is the free atom's and the empty sheet's, less that of the deepest minimum that counts, which needn't lie on the path. A height is over the sheet's middle plane, as that lies about the atom. The solid metal is α-Ga.", "empty_sheet": {"cell": "W26S48", "unstrained_lattice_constant_A": 3.17, "faces_are_alike": true, "widest_straight_channel_radius_to_the_nuclei_A": 3.11, "cell_moment_muB": {"r²SCAN+rVV10": 4.0, "HSE06+rVV10": 4.0, "rev-vdW-DF2": 2.0, "RPBE": 4.0}, "highest_filled_and_lowest_empty_level_from_the_upper_vacuum_eV": {"r²SCAN+rVV10": [-5.6, -5.21], "HSE06+rVV10": [-5.9, -5.0]}, "about": "This is the lowest form that was found from starts near the plain cut. One whose atoms have hopped to other sites could be lower.", "largest_move_as_the_opening_relaxed_A": 0.34}, "free_atom_moment_muB": {"r²SCAN+rVV10": 1.0, "HSE06+rVV10": 1.0, "rev-vdW-DF2": 1.0, "RPBE": 1.0}, "outcome": "From above the atom relaxes as far as it does from below, so no barrier was found on the way in. What holds it back is the depth of its minimum. In r²SCAN+rVV10 the opening holds the atom 5.6 eV more tightly than the perfect sheet does, so getting away costs more than passing.", "energies": {"barrier_from_above_eV": {"r²SCAN+rVV10": 0.0}, "binding_energy_eV": {"r²SCAN+rVV10": 6.54, "HSE06+rVV10": 6.66, "rev-vdW-DF2": 6.23, "RPBE": 5.75}, "deepest_minimum_over_the_solid_metal_eV": {"r²SCAN+rVV10": -3.51}, "deepest_minimum_over_an_adatom_on_the_perfect_sheet_eV": {"r²SCAN+rVV10": -5.58, "HSE06+rVV10": -5.66, "rev-vdW-DF2": -5.34, "RPBE": -5.45}}, "agreement": {"binding_energy": "The 4 functionals span 0.91 eV (14% of r²SCAN+rVV10's value), and agree on the sign."}, "landing_from_above": {"height_A": -0.01, "nearest_neighbours_A": {"W": [2.96, 2.96, 2.98, 2.99, 2.99, 2.99]}, "guest_hirshfeld_moment_muB": 0.03, "guest_bader_charge_e": -0.08, "largest_move_of_a_sheet_atom_A": 0.22, "cell_moment_muB": {"r²SCAN+rVV10": 1.0, "HSE06+rVV10": 1.0, "rev-vdW-DF2": 1.0, "RPBE": 1.0}, "highest_filled_and_lowest_empty_level_from_the_upper_vacuum_eV": {"r²SCAN+rVV10": [-5.76, -5.41], "HSE06+rVV10": [-6.05, -5.28]}}, "structures": {"about": "Cartesian positions in Å, from r²SCAN+rVV10, of the guest and of 24 of the sheet's atoms about its way.", "cell": [[14.265, 8.236, 0.0], [-14.265, 8.236, 0.0], [0.0, 0.0, 17.0]], "empty": ["W 3.11 -0.20 0.00", "S 4.69 -0.93 1.57", "S 4.69 -0.93 -1.57", "S -2.88 1.66 1.50", "S -2.88 1.66 -1.50", "W -1.35 2.82 0.00", "S -1.54 4.54 1.58", "S -1.54 4.54 -1.58", "W 1.37 2.82 0.00", "S 2.90 1.68 1.51", "S 2.90 1.68 -1.51", "S 1.55 4.55 1.58", "S 1.55 4.55 -1.58", "W -1.76 -2.60 0.00", "S -0.01 -3.35 1.51", "S -0.01 -3.35 -1.51", "W 1.73 -2.59 0.00", "S 3.15 -3.60 1.57", "S 3.15 -3.60 -1.57", "S -3.16 -3.61 1.58", "S -3.16 -3.61 -1.58", "S -4.70 -0.94 1.58", "S -4.70 -0.94 -1.58", "W -3.11 -0.24 0.00"], "landing_from_above": ["Ga 0.00 0.02 -0.01", "W 2.98 -0.09 0.00", "S 4.62 -0.89 1.55", "S 4.62 -0.89 -1.55", "S -3.01 1.73 1.55", "S -3.01 1.73 -1.55", "W -1.42 2.62 0.00", "S -1.55 4.44 1.55", "S -1.55 4.44 -1.55", "W 1.42 2.61 0.00", "S 3.00 1.73 1.55", "S 3.01 1.73 -1.55", "S 1.55 4.43 1.55", "S 1.55 4.44 -1.55", "W -1.58 -2.52 0.00", "S 0.00 -3.43 1.55", "S 0.00 -3.43 -1.55", "W 1.58 -2.52 0.00", "S 3.08 -3.56 1.55", "S 3.08 -3.56 -1.55", "S -3.07 -3.56 1.55", "S -3.07 -3.56 -1.55", "S -4.62 -0.89 1.55", "S -4.62 -0.89 -1.55", "W -2.98 -0.09 0.00"]}, "run_times": ["relaxation with r²SCAN+rVV10 in our DFT code (3 atoms): 5 s on 8 vCPUs (AMD EPYC).", "starting structures, relaxed by the learned potential PET-MAD-S 1.6 (74 atoms): 61 s on 4 vCPUs (AMD EPYC).", "r²SCAN+rVV10 relaxations in our DFT code, with searches for lower electronic states, 22 runs (74 to 75 atoms): 188 to 836 s each on 16 vCPUs (AMD EPYC, Intel Xeon).", "a search for resting places and paths, by the learned potential PET-MAD-S 1.6 (75 atoms): 203 s on 8 vCPUs (AMD EPYC).", "single points in our DFT code, with searches for lower electronic states, by r²SCAN+rVV10, rev-vdW-DF2, RPBE, 3 runs (1 to 75 atoms): 283 to 1,145 s each on 16 vCPUs (AMD EPYC).", "HSE06+rVV10 single point in our DFT code, started from r²SCAN+rVV10's, with searches for lower electronic states (75 atoms): 51 s on one H100.", "HSE06+rVV10 single point in our DFT code, started from r²SCAN+rVV10's, with searches for lower electronic states, 2 runs (1 to 74 atoms): 25 to 54 s each on one H200.", "r²SCAN+rVV10 relaxation of the solid metal in our DFT code (4 atoms): 23 s on 8 vCPUs (AMD EPYC)."]}